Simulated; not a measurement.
{"material": "amorphous Nb₀.₆Ti₀.₄O₂.₃ on 4H-SiC", "family": "amorphous insulators on GaN and silicon carbide", "design": {"channel": "4H-SiC", "host": "Nb", "guest": "Ti", "share": 0.4, "nitrogen": 0}, "what": "one periodic stack of amorphous Nb₀.₆Ti₀.₄O₂.₃ and 4H-SiC(0001), with two interfaces", "formula": "Nb18Ti12C120H24O81Si120", "method": "Quenched from the melt with the learned potential PET-MAD, and partly relaxed in r²SCAN with the channel's inner planes held. The barriers use this stack's line-up, HSE06 edges for the channel, and dielectric-dependent PBE0 edges for the vibrating glass. The channel is two mirrored halves, whose backs are capped with hydrogen and face each other across a gap.", "check_against_measurements": {"summary": "Barriers for holes were compared with 18 photoemission values from three groups, mostly of simple oxides on GaN. A change of insulator within one group's values was 0.63 eV off, against 1.03 eV for predicting no change, but among the metal oxides alone it was hardly better than predicting no change. Barriers for electrons failed the same check (1.6 eV off, no better than no change), and oxynitrides, the interface's own dipole and the other properties are unchecked.", "properties": {"barrier for holes": {"bar": "missed, with an error in a change of 0.63 eV, where 0.5 was allowed and predicting no change gives 1.03", "least_change_taken_as_resolved": "0.65 eV"}}, "failed": {"barrier for electrons": "an error in a change of 1.63 eV, against a bar of 0.50 and 1.60 for predicting no change"}}, "known_limit": "Against 12 measured cases on GaN and SiC, ten of this method's conduction edges were within about 0.8 eV, as often high as low. MgO's was about 3 eV too low, and that of an oxide of Al and Ti 1.5 eV too high. So a change in the barrier for electrons between insulators was no better than predicting none.", "caveats": ["By our own rule, a cell is partly crystallised if its cations' strongest Bragg peak is over half a perfect crystal's. Glassy ones have 0.15 to 0.4 of it, and some lie between.", "The hybrid's gaps of these glasses can miss those of real films by about 2 eV either way. Silica's is 9.9 eV against a measured 8.9 (Afanas'ev and Stesmans, 2000), and MgO's barriers on GaN are 2.3 eV for holes and 0.1 for electrons, against a measured 1.2 and 2.8 (Supardan and colleagues, 2019)."], "quench_ps": 13.8, "partly_crystallised": false, "strongest_bragg_peak_of_the_cations": 0.293, "barriers_ev": {"electrons": -0.766, "holes": 2.503}, "r2scan_gap_at_one_k_point_ev": 1.492, "largest_force_left_ev_angstrom": 0.315, "structure_from_learned_potential": {"lattice_angstrom": [[9.228, 5.328, 0.0], [-9.228, 5.328, 0.0], [0.0, 0.0, 49.01]], "sites_fractional": [["Si", 0.0018, 0.5007, 0.5591], ["Si", 0.1701, 0.8379, 0.5605], ["Si", 0.0027, 0.0098, 0.5614], ["Si", 0.1679, 0.3369, 0.5578], ["Si", 0.3338, 0.6715, 0.5595], ["Si", 0.3324, 0.1713, 0.5582], ["Si", 0.5, 0.5032, 0.5587], ["Si", 0.6642, 0.8319, 0.5602], ["Si", 0.5011, 0.0033, 0.5583], ["Si", 0.6621, 0.3356, 0.5591], ["Si", 0.8361, 0.6673, 0.5602], ["Si", 0.831, 0.1719, 0.5597], ["C", 0.1663, 0.6698, 0.5467], ["C", 0.3335, 0.0031, 0.5463], ["C", 0.1659, 0.1688, 0.5455], ["C", 0.3348, 0.5058, 0.5463], ["C", 0.501, 0.8357, 0.5461], ["C", 0.4987, 0.337, 0.5454], ["C", 0.6698, 0.6685, 0.5467], ["C", 0.8319, 0.0023, 0.5482], ["C", 0.6652, 0.1701, 0.5462], ["C", 0.8336, 0.5008, 0.5469], ["C", 0.0017, 0.8384, 0.5487], ["C", 0.9993, 0.3344, 0.5457], ["Si", 0.1666, 0.6673, 0.5081], ["Si", 0.3331, 0.0002, 0.5079], ["Si", 0.1661, 0.1665, 0.5076], ["Si", 0.3337, 0.5013, 0.5078], ["Si", 0.5003, 0.8335, 0.5079], ["Si", 0.4997, 0.334, 0.5075], ["Si", 0.6675, 0.667, 0.5081], ["Si", 0.8331, 0.0004, 0.5087], ["Si", 0.6664, 0.1673, 0.5078], ["Si", 0.8332, 0.5001, 0.5081], ["Si", 0.0004, 0.8345, 0.5088], ["Si", 0.9996, 0.3333, 0.5077], ["C", 0.1667, 0.5, 0.495], ["C", 0.3333, 0.8333, 0.495], ["C", 0.1667, 1.0, 0.495], ["C", 0.3333, 0.3333, 0.495], ["C", 0.5, 0.6667, 0.495], ["C", 0.5, 0.1667, 0.495], ["C", 0.6667, 0.5, 0.495], ["C", 0.8333, 0.8333, 0.495], ["C", 0.6667, 1.0, 0.495], ["C", 0.8333, 0.3333, 0.495], ["C", 0.0, 0.6667, 0.495], ["C", 0.0, 0.1667, 0.495], ["Si", 0.1667, 0.5, 0.4564], ["Si", 0.3333, 0.8333, 0.4564], ["Si", 0.1667, 1.0, 0.4564], ["Si", 0.3333, 0.3333, 0.4564], ["Si", 0.5, 0.6667, 0.4564], ["Si", 0.5, 0.1667, 0.4564], ["Si", 0.6667, 0.5, 0.4564], ["Si", 0.8333, 0.8333, 0.4564], ["Si", 0.6667, 1.0, 0.4564], ["Si", 0.8333, 0.3333, 0.4564], ["Si", 0.0, 0.6667, 0.4564], ["Si", 0.0, 0.1667, 0.4564], ["C", 0.1667, 0.6667, 0.4435], ["C", 0.3333, 0.0, 0.4435], ["C", 0.1667, 0.1667, 0.4435], ["C", 0.3333, 0.5, 0.4435], ["C", 0.5, 0.8333, 0.4435], ["C", 0.5, 0.3333, 0.4435], ["C", 0.6667, 0.6667, 0.4435], ["C", 0.8333, 0.0, 0.4435], ["C", 0.6667, 0.1667, 0.4435], ["C", 0.8333, 0.5, 0.4435], ["C", 0.0, 0.8333, 0.4435], ["C", 0.0, 0.3333, 0.4435], ["Si", 0.1667, 0.6667, 0.405], ["Si", 0.3333, 0.0, 0.405], ["Si", 0.1667, 0.1667, 0.405], ["Si", 0.3333, 0.5, 0.405], ["Si", 0.5, 0.8333, 0.405], ["Si", 0.5, 0.3333, 0.405], ["Si", 0.6667, 0.6667, 0.405], ["Si", 0.8333, 0.0, 0.405], ["Si", 0.6667, 0.1667, 0.405], ["Si", 0.8333, 0.5, 0.405], ["Si", 0.0, 0.8333, 0.405], ["Si", 0.0, 0.3333, 0.405], ["C", 1.0, 0.5, 0.3923], ["C", 0.1667, 0.8333, 0.3923], ["C", 0.0, 0.0, 0.3923], ["C", 0.1667, 0.3333, 0.3923], ["C", 0.3333, 0.6667, 0.3923], ["C", 0.3333, 0.1667, 0.3923], ["C", 0.5, 0.5, 0.3923], ["C", 0.6667, 0.8333, 0.3923], ["C", 0.5, 1.0, 0.3923], ["C", 0.6667, 0.3333, 0.3923], ["C", 0.8333, 0.6667, 0.3923], ["C", 0.8333, 0.1667, 0.3923], ["Si", 1.0, 0.5, 0.3537], ["Si", 0.1667, 0.8333, 0.3537], ["Si", 0.0, 0.0, 0.3537], ["Si", 0.1667, 0.3333, 0.3537], ["Si", 0.3333, 0.6667, 0.3537], ["Si", 0.3333, 0.1667, 0.3537], ["Si", 0.5, 0.5, 0.3537], ["Si", 0.6667, 0.8333, 0.3537], ["Si", 0.5, 1.0, 0.3537], ["Si", 0.6667, 0.3333, 0.3537], ["Si", 0.8333, 0.6667, 0.3537], ["Si", 0.8333, 0.1667, 0.3537], ["C", 0.1667, 0.6667, 0.3408], ["C", 0.3333, 0.0, 0.3408], ["C", 0.1667, 0.1667, 0.3408], ["C", 0.3333, 0.5, 0.3408], ["C", 0.5, 0.8333, 0.3408], ["C", 0.5, 0.3333, 0.3408], ["C", 0.6667, 0.6667, 0.3408], ["C", 0.8333, 0.0, 0.3408], ["C", 0.6667, 0.1667, 0.3408], ["C", 0.8333, 0.5, 0.3408], ["C", 0.0, 0.8333, 0.3408], ["C", 0.0, 0.3333, 0.3408], ["H", 0.1667, 0.6667, 0.319], ["H", 0.3333, 0.0, 0.319], ["H", 0.1667, 0.1667, 0.319], ["H", 0.3333, 0.5, 0.319], ["H", 0.5, 0.8333, 0.319], ["H", 0.5, 0.3333, 0.319], ["H", 0.6667, 0.6667, 0.319], ["H", 0.8333, 0.0, 0.319], ["H", 0.6667, 0.1667, 0.319], ["H", 0.8333, 0.5, 0.319], ["H", 0.0, 0.8333, 0.319], ["H", 0.0, 0.3333, 0.319], ["Si", 0.0034, 0.5022, 0.9999], ["Si", 0.1653, 0.8309, 0.0007], ["Si", 0.9979, 0.0005, 0.9998], ["Si", 0.1664, 0.3349, 0.9996], ["Si", 0.333, 0.6645, 0.9995], ["Si", 0.3341, 0.1668, 0.0011], ["Si", 0.5043, 0.4993, 0.0], ["Si", 0.6696, 0.8337, 1.0], ["Si", 0.5012, 0.0036, 0.9992], ["Si", 0.6663, 0.3337, 0.0001], ["Si", 0.8346, 0.6694, 0.0007], ["Si", 0.8355, 0.1679, 0.0005], ["C", 0.1687, 0.6665, 0.0135], ["C", 0.333, 0.9988, 0.0129], ["C", 0.166, 0.1676, 0.0122], ["C", 0.3354, 0.499, 0.0123], ["C", 0.5006, 0.8343, 0.0112], ["C", 0.5006, 0.3328, 0.0138], ["C", 0.6677, 0.6672, 0.0134], ["C", 0.8332, 0.001, 0.0135], ["C", 0.6684, 0.168, 0.0126], ["C", 0.8349, 0.5012, 0.0124], ["C", 0.0004, 0.8355, 0.0132], ["C", 0.0012, 0.3351, 0.0131], ["Si", 0.1671, 0.6665, 0.0515], ["Si", 0.3334, 0.9996, 0.0513], ["Si", 0.1663, 0.1669, 0.0511], ["Si", 0.3336, 0.4996, 0.051], ["Si", 0.5, 0.8336, 0.0506], ["Si", 0.5002, 0.3334, 0.0516], ["Si", 0.6668, 0.6668, 0.0515], ["Si", 0.8332, 0.0, 0.0515], ["Si", 0.6669, 0.1668, 0.0512], ["Si", 0.8336, 0.5001, 0.0511], ["Si", 0.9999, 0.8339, 0.0514], ["Si", 0.0003, 0.3338, 0.0513], ["C", 0.1667, 0.5, 0.0641], ["C", 0.3333, 0.8333, 0.0641], ["C", 0.1667, 1.0, 0.0641], ["C", 0.3333, 0.3333, 0.0641], ["C", 0.5, 0.6667, 0.0641], ["C", 0.5, 0.1667, 0.0641], ["C", 0.6667, 0.5, 0.0641], ["C", 0.8333, 0.8333, 0.0641], ["C", 0.6667, 1.0, 0.0641], ["C", 0.8333, 0.3333, 0.0641], ["C", 0.0, 0.6667, 0.0641], ["C", 0.0, 0.1667, 0.0641], ["Si", 0.1667, 0.5, 0.1027], ["Si", 0.3333, 0.8333, 0.1027], ["Si", 0.1667, 1.0, 0.1027], ["Si", 0.3333, 0.3333, 0.1027], ["Si", 0.5, 0.6667, 0.1027], ["Si", 0.5, 0.1667, 0.1027], ["Si", 0.6667, 0.5, 0.1027], ["Si", 0.8333, 0.8333, 0.1027], ["Si", 0.6667, 1.0, 0.1027], ["Si", 0.8333, 0.3333, 0.1027], ["Si", 0.0, 0.6667, 0.1027], ["Si", 0.0, 0.1667, 0.1027], ["C", 0.1667, 0.6667, 0.1156], ["C", 0.3333, 0.0, 0.1156], ["C", 0.1667, 0.1667, 0.1156], ["C", 0.3333, 0.5, 0.1156], ["C", 0.5, 0.8333, 0.1156], ["C", 0.5, 0.3333, 0.1156], ["C", 0.6667, 0.6667, 0.1156], ["C", 0.8333, 0.0, 0.1156], ["C", 0.6667, 0.1667, 0.1156], ["C", 0.8333, 0.5, 0.1156], ["C", 0.0, 0.8333, 0.1156], ["C", 0.0, 0.3333, 0.1156], ["Si", 0.1667, 0.6667, 0.1541], ["Si", 0.3333, 0.0, 0.1541], ["Si", 0.1667, 0.1667, 0.1541], ["Si", 0.3333, 0.5, 0.1541], ["Si", 0.5, 0.8333, 0.1541], ["Si", 0.5, 0.3333, 0.1541], ["Si", 0.6667, 0.6667, 0.1541], ["Si", 0.8333, 0.0, 0.1541], ["Si", 0.6667, 0.1667, 0.1541], ["Si", 0.8333, 0.5, 0.1541], ["Si", 0.0, 0.8333, 0.1541], ["Si", 0.0, 0.3333, 0.1541], ["C", 1.0, 0.5, 0.1669], ["C", 0.1667, 0.8333, 0.1669], ["C", 0.0, 0.0, 0.1669], ["C", 0.1667, 0.3333, 0.1669], ["C", 0.3333, 0.6667, 0.1669], ["C", 0.3333, 0.1667, 0.1669], ["C", 0.5, 0.5, 0.1669], ["C", 0.6667, 0.8333, 0.1669], ["C", 0.5, 1.0, 0.1669], ["C", 0.6667, 0.3333, 0.1669], ["C", 0.8333, 0.6667, 0.1669], ["C", 0.8333, 0.1667, 0.1669], ["Si", 1.0, 0.5, 0.2055], ["Si", 0.1667, 0.8333, 0.2055], ["Si", 0.0, 0.0, 0.2055], ["Si", 0.1667, 0.3333, 0.2055], ["Si", 0.3333, 0.6667, 0.2055], ["Si", 0.3333, 0.1667, 0.2055], ["Si", 0.5, 0.5, 0.2055], ["Si", 0.6667, 0.8333, 0.2055], ["Si", 0.5, 1.0, 0.2055], ["Si", 0.6667, 0.3333, 0.2055], ["Si", 0.8333, 0.6667, 0.2055], ["Si", 0.8333, 0.1667, 0.2055], ["C", 0.1667, 0.6667, 0.2184], ["C", 0.3333, 0.0, 0.2184], ["C", 0.1667, 0.1667, 0.2184], ["C", 0.3333, 0.5, 0.2184], ["C", 0.5, 0.8333, 0.2184], ["C", 0.5, 0.3333, 0.2184], ["C", 0.6667, 0.6667, 0.2184], ["C", 0.8333, 0.0, 0.2184], ["C", 0.6667, 0.1667, 0.2184], ["C", 0.8333, 0.5, 0.2184], ["C", 0.0, 0.8333, 0.2184], ["C", 0.0, 0.3333, 0.2184], ["H", 0.1667, 0.6667, 0.2402], ["H", 0.3333, 0.0, 0.2402], ["H", 0.1667, 0.1667, 0.2402], ["H", 0.3333, 0.5, 0.2402], ["H", 0.5, 0.8333, 0.2402], ["H", 0.5, 0.3333, 0.2402], ["H", 0.6667, 0.6667, 0.2402], ["H", 0.8333, 0.0, 0.2402], ["H", 0.6667, 0.1667, 0.2402], ["H", 0.8333, 0.5, 0.2402], ["H", 0.0, 0.8333, 0.2402], ["H", 0.0, 0.3333, 0.2402], ["Nb", 0.2469, 0.263, 0.6711], ["O", 0.8456, 0.6589, 0.5941], ["O", 0.7108, 0.7334, 0.736], ["O", 0.1935, 0.8443, 0.5941], ["O", 0.1525, 0.8511, 0.7755], ["Nb", 0.1036, 0.7674, 0.6875], ["Ti", 0.4602, 0.1445, 0.9448], ["O", 0.1167, 0.2439, 0.8667], ["O", 0.0482, 0.9846, 0.8175], ["O", 0.3357, 0.5183, 0.8575], ["O", 0.007, 0.8353, 0.9239], ["O", 0.3069, 0.2804, 0.8263], ["Ti", 0.4088, 0.4724, 0.8271], ["O", 0.0463, 0.4861, 0.8663], ["O", 0.4906, 0.7528, 0.6982], ["O", 0.1705, 0.603, 0.7596], ["Ti", 0.4871, 0.3213, 0.6133], ["O", 0.7132, 0.2737, 0.7418], ["O", 0.9723, 0.7263, 0.7184], ["O", 0.3917, 0.2325, 0.6821], ["O", 0.1186, 0.2986, 0.7625], ["O", 0.8382, 0.4436, 0.6382], ["O", 0.6424, 0.3363, 0.5922], ["O", 0.3191, 0.641, 0.9664], ["O", 0.571, 0.3515, 0.7749], ["Nb", 0.8209, 0.6119, 0.6317], ["O", 0.3834, 0.9047, 0.6479], ["O", 0.6881, 0.666, 0.9236], ["O", 0.0262, 0.3298, 0.918], ["O", 0.7319, 0.0185, 0.7244], ["O", 0.4931, 0.1163, 0.7131], ["Nb", 0.9782, 0.167, 0.9397], ["Ti", 0.8924, 0.767, 0.7469], ["Ti", 0.3508, 0.8504, 0.6109], ["O", 0.8032, 0.4314, 0.8176], ["Nb", 0.1622, 0.4644, 0.7834], ["O", 0.8225, 0.1913, 0.5926], ["Ti", 0.702, 0.4924, 0.7966], ["O", 0.0174, 0.2907, 0.6344], ["O", 0.147, 0.1567, 0.9243], ["Nb", 0.1342, 0.154, 0.7424], ["O", 0.4939, 0.9938, 0.592], ["Nb", 0.4456, 0.0819, 0.6692], ["O", 0.1578, 0.667, 0.8124], ["O", 0.3424, 0.1671, 0.9679], ["Nb", 0.2914, 0.8151, 0.7574], ["O", 0.3258, 0.0093, 0.9221], ["O", 0.8518, 0.1718, 0.9671], ["Nb", 0.5079, 0.1877, 0.7494], ["Nb", 0.741, 0.1916, 0.7086], ["Nb", 0.1816, 0.1073, 0.8481], ["O", 0.1514, 0.3374, 0.9659], ["Nb", 0.1725, 0.4212, 0.8809], ["O", 0.6528, 0.3316, 0.9669], ["Ti", 0.906, 0.3451, 0.6167], ["O", 0.0467, 0.9657, 0.874], ["O", 0.7549, 0.7525, 0.6383], ["O", 0.6134, 0.4944, 0.6354], ["O", 0.1464, 0.6368, 0.9215], ["Nb", 0.6015, 0.8219, 0.7289], ["O", 0.1225, 0.186, 0.7071], ["Ti", 0.5849, 0.6657, 0.6201], ["O", 0.0038, 0.4924, 0.5924], ["Ti", 0.8127, 0.8306, 0.9415], ["O", 0.3368, 0.1864, 0.5914], ["Ti", 0.3476, 0.6358, 0.6732], ["O", 0.5984, 0.5358, 0.8208], ["O", 0.8378, 0.6748, 0.967], ["O", 0.4853, 0.1895, 0.638], ["O", 0.5046, 0.0279, 0.9662], ["O", 0.9721, 0.7199, 0.6587], ["O", 0.972, 0.6987, 0.838], ["O", 0.337, 0.6913, 0.5929], ["O", 0.2916, 0.4567, 0.6832], ["O", 0.1471, 0.81, 0.968], ["O", 0.839, 0.5231, 0.9268], ["O", 0.3138, 0.3219, 0.6341], ["O", 0.8398, 0.654, 0.7774], ["O", 0.9166, 0.3166, 0.7011], ["O", 0.2578, 0.8267, 0.7229], ["O", 0.2924, 0.496, 0.913], ["O", 0.0173, 0.0399, 0.5945], ["O", 0.5299, 0.3149, 0.9217], ["Nb", 0.6517, 0.4847, 0.9393], ["O", 0.3454, 0.531, 0.7973], ["O", 0.9822, 0.0007, 0.9667], ["Ti", 0.1922, 0.5113, 0.9417], ["O", 0.4461, 0.6696, 0.6417], ["O", 0.1839, 0.6521, 0.6783], ["O", 0.4451, 0.0196, 0.7686], ["O", 0.1699, 0.3376, 0.5906], ["O", 0.5023, 0.5031, 0.5923], ["Nb", 0.9951, 0.5325, 0.8321], ["Nb", 0.1686, 0.022, 0.9056], ["O", 0.0947, 0.11, 0.6533], ["O", 0.0185, 0.5142, 0.9666], ["O", 0.0277, 0.3871, 0.8108], ["Nb", 0.1096, 0.8478, 0.8144], ["O", 0.6456, 0.8057, 0.5931], ["O", 0.8462, 0.996, 0.9223], ["O", 0.9881, 0.9653, 0.7514], ["O", 0.3174, 0.1839, 0.7476], ["O", 0.5248, 0.4976, 0.9672], ["O", 0.2298, 0.9571, 0.6818], ["Nb", 0.0195, 0.6751, 0.9398], ["O", 0.2615, 0.972, 0.8354], ["Ti", 0.1136, 0.2008, 0.6178], ["O", 0.4712, 0.7917, 0.7563], ["O", 0.6869, 0.8303, 0.967], ["O", 0.6433, 0.1291, 0.6737], ["O", 0.3083, 0.1472, 0.8779]]}, "structure_after_r2scan": {"lattice_angstrom": [[9.228, 5.328, 0.0], [-9.228, 5.328, 0.0], [0.0, 0.0, 49.01]], "sites_fractional": [["Si", 0.0019, 0.4986, 0.5587], ["Si", 0.1685, 0.8351, 0.5594], ["Si", 0.0025, 0.0073, 0.5609], ["Si", 0.1675, 0.3344, 0.5576], ["Si", 0.3329, 0.6686, 0.5588], ["Si", 0.3325, 0.169, 0.5577], ["Si", 0.4993, 0.5008, 0.5586], ["Si", 0.6636, 0.8294, 0.56], ["Si", 0.4998, 0.0003, 0.558], ["Si", 0.6614, 0.3331, 0.5585], ["Si", 0.8355, 0.6649, 0.5601], ["Si", 0.8308, 0.17, 0.5594], ["C", 0.1657, 0.6675, 0.5463], ["C", 0.3329, 0.0012, 0.546], ["C", 0.166, 0.167, 0.5454], ["C", 0.3342, 0.503, 0.5462], ["C", 0.5008, 0.8336, 0.546], ["C", 0.4983, 0.3353, 0.5452], ["C", 0.6693, 0.6664, 0.5469], ["C", 0.8313, 0.0003, 0.5483], ["C", 0.6647, 0.1678, 0.5462], ["C", 0.8335, 0.499, 0.5469], ["C", 0.0004, 0.8361, 0.5484], ["C", 0.9993, 0.3326, 0.5457], ["Si", 0.1664, 0.6667, 0.5078], ["Si", 0.333, 0.0, 0.5077], ["Si", 0.1661, 0.1663, 0.5075], ["Si", 0.3336, 0.5007, 0.5077], ["Si", 0.5004, 0.8332, 0.5078], ["Si", 0.4996, 0.3338, 0.5073], ["Si", 0.6674, 0.6665, 0.5081], ["Si", 0.8329, 1.0, 0.5087], ["Si", 0.6662, 0.1668, 0.5077], ["Si", 0.8332, 0.4997, 0.5081], ["Si", 0.0, 0.834, 0.5086], ["Si", 0.9996, 0.3329, 0.5076], ["C", 0.1667, 0.5, 0.495], ["C", 0.3333, 0.8333, 0.495], ["C", 0.1667, 1.0, 0.495], ["C", 0.3333, 0.3333, 0.495], ["C", 0.5, 0.6667, 0.495], ["C", 0.5, 0.1667, 0.495], ["C", 0.6667, 0.5, 0.495], ["C", 0.8333, 0.8333, 0.495], ["C", 0.6667, 1.0, 0.495], ["C", 0.8333, 0.3333, 0.495], ["C", 0.0, 0.6667, 0.495], ["C", 0.0, 0.1667, 0.495], ["Si", 0.1667, 0.5, 0.4564], ["Si", 0.3333, 0.8333, 0.4564], ["Si", 0.1667, 1.0, 0.4564], ["Si", 0.3333, 0.3333, 0.4564], ["Si", 0.5, 0.6667, 0.4564], ["Si", 0.5, 0.1667, 0.4564], ["Si", 0.6667, 0.5, 0.4564], ["Si", 0.8333, 0.8333, 0.4564], ["Si", 0.6667, 1.0, 0.4564], ["Si", 0.8333, 0.3333, 0.4564], ["Si", 0.0, 0.6667, 0.4564], ["Si", 0.0, 0.1667, 0.4564], ["C", 0.1667, 0.6667, 0.4435], ["C", 0.3333, 0.0, 0.4435], ["C", 0.1667, 0.1667, 0.4435], ["C", 0.3333, 0.5, 0.4435], ["C", 0.5, 0.8333, 0.4435], ["C", 0.5, 0.3333, 0.4435], ["C", 0.6667, 0.6667, 0.4435], ["C", 0.8333, 0.0, 0.4435], ["C", 0.6667, 0.1667, 0.4435], ["C", 0.8333, 0.5, 0.4435], ["C", 0.0, 0.8333, 0.4435], ["C", 0.0, 0.3333, 0.4435], ["Si", 0.1667, 0.6667, 0.405], ["Si", 0.3333, 0.0, 0.405], ["Si", 0.1667, 0.1667, 0.405], ["Si", 0.3333, 0.5, 0.405], ["Si", 0.5, 0.8333, 0.405], ["Si", 0.5, 0.3333, 0.405], ["Si", 0.6667, 0.6667, 0.405], ["Si", 0.8333, 0.0, 0.405], ["Si", 0.6667, 0.1667, 0.405], ["Si", 0.8333, 0.5, 0.405], ["Si", 0.0, 0.8333, 0.405], ["Si", 0.0, 0.3333, 0.405], ["C", 1.0, 0.5, 0.3923], ["C", 0.1667, 0.8333, 0.3923], ["C", 0.0, 0.0, 0.3923], ["C", 0.1667, 0.3333, 0.3923], ["C", 0.3333, 0.6667, 0.3923], ["C", 0.3333, 0.1667, 0.3923], ["C", 0.5, 0.5, 0.3923], ["C", 0.6667, 0.8333, 0.3923], ["C", 0.5, 1.0, 0.3923], ["C", 0.6667, 0.3333, 0.3923], ["C", 0.8333, 0.6667, 0.3923], ["C", 0.8333, 0.1667, 0.3923], ["Si", 1.0, 0.5, 0.3537], ["Si", 0.1667, 0.8333, 0.3537], ["Si", 0.0, 0.0, 0.3537], ["Si", 0.1667, 0.3333, 0.3537], ["Si", 0.3333, 0.6667, 0.3537], ["Si", 0.3333, 0.1667, 0.3537], ["Si", 0.5, 0.5, 0.3537], ["Si", 0.6667, 0.8333, 0.3537], ["Si", 0.5, 1.0, 0.3537], ["Si", 0.6667, 0.3333, 0.3537], ["Si", 0.8333, 0.6667, 0.3537], ["Si", 0.8333, 0.1667, 0.3537], ["C", 0.1667, 0.6667, 0.3408], ["C", 0.3333, 0.0, 0.3408], ["C", 0.1667, 0.1667, 0.3408], ["C", 0.3333, 0.5, 0.3408], ["C", 0.5, 0.8333, 0.3408], ["C", 0.5, 0.3333, 0.3408], ["C", 0.6667, 0.6667, 0.3408], ["C", 0.8333, 0.0, 0.3408], ["C", 0.6667, 0.1667, 0.3408], ["C", 0.8333, 0.5, 0.3408], ["C", 0.0, 0.8333, 0.3408], ["C", 0.0, 0.3333, 0.3408], ["H", 0.1667, 0.6667, 0.319], ["H", 0.3333, 0.0, 0.319], ["H", 0.1667, 0.1667, 0.319], ["H", 0.3333, 0.5, 0.319], ["H", 0.5, 0.8333, 0.319], ["H", 0.5, 0.3333, 0.319], ["H", 0.6667, 0.6667, 0.319], ["H", 0.8333, 0.0, 0.319], ["H", 0.6667, 0.1667, 0.319], ["H", 0.8333, 0.5, 0.319], ["H", 0.0, 0.8333, 0.319], ["H", 0.0, 0.3333, 0.319], ["Si", 0.0024, 0.4994, 0.0002], ["Si", 0.1641, 0.8283, 0.0005], ["Si", 0.9979, 0.9984, 0.0002], ["Si", 0.1656, 0.3323, 0.9998], ["Si", 0.3323, 0.6624, 0.9995], ["Si", 0.3331, 0.1649, 0.0012], ["Si", 0.5032, 0.4975, 0.0001], ["Si", 0.6685, 0.8314, 0.0001], ["Si", 0.5002, 0.0016, 0.9992], ["Si", 0.6649, 0.3313, 0.0001], ["Si", 0.8336, 0.6674, 0.0008], ["Si", 0.8342, 0.1654, 0.0006], ["C", 0.1681, 0.6646, 0.0133], ["C", 0.3318, 0.9968, 0.0127], ["C", 0.1655, 0.1657, 0.0122], ["C", 0.3347, 0.4973, 0.0122], ["C", 0.4999, 0.8325, 0.011], ["C", 0.4998, 0.3311, 0.0136], ["C", 0.6668, 0.6653, 0.0133], ["C", 0.8325, 0.9988, 0.0133], ["C", 0.6677, 0.1662, 0.0125], ["C", 0.8339, 0.4992, 0.0121], ["C", 0.9998, 0.8334, 0.013], ["C", 0.0002, 0.3327, 0.013], ["Si", 0.1671, 0.6662, 0.0515], ["Si", 0.333, 0.9991, 0.0513], ["Si", 0.1663, 0.1666, 0.0512], ["Si", 0.3335, 0.4992, 0.0511], ["Si", 0.4998, 0.8332, 0.0507], ["Si", 0.5, 0.3331, 0.0516], ["Si", 0.6667, 0.6664, 0.0515], ["Si", 0.833, 0.9996, 0.0515], ["Si", 0.6668, 0.1666, 0.0512], ["Si", 0.8333, 0.4997, 0.0511], ["Si", 0.9998, 0.8336, 0.0515], ["Si", 0.0001, 0.3334, 0.0514], ["C", 0.1667, 0.5, 0.0641], ["C", 0.3333, 0.8333, 0.0641], ["C", 0.1667, 1.0, 0.0641], ["C", 0.3333, 0.3333, 0.0641], ["C", 0.5, 0.6667, 0.0641], ["C", 0.5, 0.1667, 0.0641], ["C", 0.6667, 0.5, 0.0641], ["C", 0.8333, 0.8333, 0.0641], ["C", 0.6667, 1.0, 0.0641], ["C", 0.8333, 0.3333, 0.0641], ["C", 0.0, 0.6667, 0.0641], ["C", 0.0, 0.1667, 0.0641], ["Si", 0.1667, 0.5, 0.1027], ["Si", 0.3333, 0.8333, 0.1027], ["Si", 0.1667, 1.0, 0.1027], ["Si", 0.3333, 0.3333, 0.1027], ["Si", 0.5, 0.6667, 0.1027], ["Si", 0.5, 0.1667, 0.1027], ["Si", 0.6667, 0.5, 0.1027], ["Si", 0.8333, 0.8333, 0.1027], ["Si", 0.6667, 1.0, 0.1027], ["Si", 0.8333, 0.3333, 0.1027], ["Si", 0.0, 0.6667, 0.1027], ["Si", 0.0, 0.1667, 0.1027], ["C", 0.1667, 0.6667, 0.1156], ["C", 0.3333, 0.0, 0.1156], ["C", 0.1667, 0.1667, 0.1156], ["C", 0.3333, 0.5, 0.1156], ["C", 0.5, 0.8333, 0.1156], ["C", 0.5, 0.3333, 0.1156], ["C", 0.6667, 0.6667, 0.1156], ["C", 0.8333, 0.0, 0.1156], ["C", 0.6667, 0.1667, 0.1156], ["C", 0.8333, 0.5, 0.1156], ["C", 0.0, 0.8333, 0.1156], ["C", 0.0, 0.3333, 0.1156], ["Si", 0.1667, 0.6667, 0.1541], ["Si", 0.3333, 0.0, 0.1541], ["Si", 0.1667, 0.1667, 0.1541], ["Si", 0.3333, 0.5, 0.1541], ["Si", 0.5, 0.8333, 0.1541], ["Si", 0.5, 0.3333, 0.1541], ["Si", 0.6667, 0.6667, 0.1541], ["Si", 0.8333, 0.0, 0.1541], ["Si", 0.6667, 0.1667, 0.1541], ["Si", 0.8333, 0.5, 0.1541], ["Si", 0.0, 0.8333, 0.1541], ["Si", 0.0, 0.3333, 0.1541], ["C", 1.0, 0.5, 0.1669], ["C", 0.1667, 0.8333, 0.1669], ["C", 0.0, 0.0, 0.1669], ["C", 0.1667, 0.3333, 0.1669], ["C", 0.3333, 0.6667, 0.1669], ["C", 0.3333, 0.1667, 0.1669], ["C", 0.5, 0.5, 0.1669], ["C", 0.6667, 0.8333, 0.1669], ["C", 0.5, 1.0, 0.1669], ["C", 0.6667, 0.3333, 0.1669], ["C", 0.8333, 0.6667, 0.1669], ["C", 0.8333, 0.1667, 0.1669], ["Si", 1.0, 0.5, 0.2055], ["Si", 0.1667, 0.8333, 0.2055], ["Si", 0.0, 0.0, 0.2055], ["Si", 0.1667, 0.3333, 0.2055], ["Si", 0.3333, 0.6667, 0.2055], ["Si", 0.3333, 0.1667, 0.2055], ["Si", 0.5, 0.5, 0.2055], ["Si", 0.6667, 0.8333, 0.2055], ["Si", 0.5, 1.0, 0.2055], ["Si", 0.6667, 0.3333, 0.2055], ["Si", 0.8333, 0.6667, 0.2055], ["Si", 0.8333, 0.1667, 0.2055], ["C", 0.1667, 0.6667, 0.2184], ["C", 0.3333, 0.0, 0.2184], ["C", 0.1667, 0.1667, 0.2184], ["C", 0.3333, 0.5, 0.2184], ["C", 0.5, 0.8333, 0.2184], ["C", 0.5, 0.3333, 0.2184], ["C", 0.6667, 0.6667, 0.2184], ["C", 0.8333, 0.0, 0.2184], ["C", 0.6667, 0.1667, 0.2184], ["C", 0.8333, 0.5, 0.2184], ["C", 0.0, 0.8333, 0.2184], ["C", 0.0, 0.3333, 0.2184], ["H", 0.1667, 0.6667, 0.2402], ["H", 0.3333, 0.0, 0.2402], ["H", 0.1667, 0.1667, 0.2402], ["H", 0.3333, 0.5, 0.2402], ["H", 0.5, 0.8333, 0.2402], ["H", 0.5, 0.3333, 0.2402], ["H", 0.6667, 0.6667, 0.2402], ["H", 0.8333, 0.0, 0.2402], ["H", 0.6667, 0.1667, 0.2402], ["H", 0.8333, 0.5, 0.2402], ["H", 0.0, 0.8333, 0.2402], ["H", 0.0, 0.3333, 0.2402], ["Nb", 0.2388, 0.2457, 0.6715], ["O", 0.8437, 0.6539, 0.5942], ["O", 0.7374, 0.7337, 0.7422], ["O", 0.1884, 0.8377, 0.5931], ["O", 0.1393, 0.8241, 0.7738], ["Nb", 0.1038, 0.7546, 0.6891], ["Ti", 0.459, 0.1424, 0.9454], ["O", 0.1122, 0.2184, 0.8672], ["O", 0.0243, 0.9475, 0.8171], ["O", 0.3272, 0.4899, 0.8592], ["O", 0.0051, 0.8248, 0.9234], ["O", 0.2935, 0.2528, 0.826], ["Ti", 0.3963, 0.4448, 0.8295], ["O", 0.0371, 0.4518, 0.8666], ["O", 0.5067, 0.7195, 0.7015], ["O", 0.196, 0.6034, 0.7585], ["Ti", 0.4871, 0.3156, 0.6131], ["O", 0.7149, 0.2237, 0.7519], ["O", 0.9865, 0.7216, 0.7221], ["O", 0.3862, 0.2142, 0.6806], ["O", 0.1245, 0.305, 0.7635], ["O", 0.8346, 0.4351, 0.6367], ["O", 0.6391, 0.3319, 0.5917], ["O", 0.3194, 0.638, 0.9662], ["O", 0.5954, 0.3759, 0.7762], ["Nb", 0.8223, 0.606, 0.6318], ["O", 0.3662, 0.8914, 0.6461], ["O", 0.6871, 0.6601, 0.9231], ["O", 0.021, 0.3145, 0.9178], ["O", 0.7422, 0.003, 0.7226], ["O", 0.524, 0.17, 0.718], ["Nb", 0.9759, 0.1551, 0.9409], ["Ti", 0.9232, 0.7715, 0.752], ["Ti", 0.3431, 0.841, 0.6094], ["O", 0.7815, 0.3976, 0.8204], ["Nb", 0.1609, 0.4674, 0.7859], ["O", 0.8249, 0.1897, 0.5924], ["Ti", 0.7107, 0.4983, 0.802], ["O", 0.0228, 0.2881, 0.6345], ["O", 0.1482, 0.1486, 0.9227], ["Nb", 0.1474, 0.1609, 0.7451], ["O", 0.4886, 0.9878, 0.5916], ["Nb", 0.434, 0.0653, 0.6669], ["O", 0.1325, 0.6221, 0.8095], ["O", 0.3394, 0.1645, 0.9677], ["Nb", 0.3043, 0.8154, 0.7574], ["O", 0.3242, 0.0046, 0.9224], ["O", 0.8493, 0.1653, 0.967], ["Nb", 0.5259, 0.1959, 0.7558], ["Nb", 0.7175, 0.1715, 0.713], ["Nb", 0.1722, 0.0724, 0.8475], ["O", 0.1507, 0.3313, 0.9658], ["Nb", 0.1606, 0.3887, 0.8831], ["O", 0.6501, 0.3275, 0.9667], ["Ti", 0.9123, 0.3422, 0.6163], ["O", 0.0382, 0.9455, 0.8736], ["O", 0.7576, 0.747, 0.6384], ["O", 0.6151, 0.4909, 0.635], ["O", 0.1427, 0.6275, 0.9212], ["Nb", 0.6207, 0.8108, 0.7313], ["O", 0.1347, 0.184, 0.7092], ["Ti", 0.5871, 0.6628, 0.6201], ["O", 0.0081, 0.4904, 0.5921], ["Ti", 0.809, 0.8209, 0.9422], ["O", 0.3375, 0.1831, 0.591], ["Ti", 0.3591, 0.6277, 0.6752], ["O", 0.5918, 0.5224, 0.8248], ["O", 0.8359, 0.6719, 0.9668], ["O", 0.4966, 0.1823, 0.637], ["O", 0.5025, 0.0244, 0.9661], ["O", 0.9683, 0.7001, 0.6613], ["O", 0.9617, 0.661, 0.8384], ["O", 0.3355, 0.6847, 0.5923], ["O", 0.2868, 0.4429, 0.6815], ["O", 0.1444, 0.8041, 0.9677], ["O", 0.8354, 0.5155, 0.927], ["O", 0.3129, 0.3077, 0.6343], ["O", 0.8645, 0.6644, 0.7853], ["O", 0.8671, 0.3233, 0.7011], ["O", 0.2844, 0.84, 0.7231], ["O", 0.2882, 0.4809, 0.914], ["O", 0.0188, 0.0363, 0.5941], ["O", 0.5252, 0.3117, 0.9213], ["Nb", 0.6474, 0.479, 0.9396], ["O", 0.3379, 0.5163, 0.8005], ["O", 0.985, 0.9983, 0.9666], ["Ti", 0.1928, 0.5048, 0.9424], ["O", 0.4511, 0.6679, 0.643], ["O", 0.1996, 0.6529, 0.6807], ["O", 0.4342, 0.0141, 0.7721], ["O", 0.1703, 0.3334, 0.5905], ["O", 0.5017, 0.4987, 0.5924], ["Nb", 0.9758, 0.4884, 0.8329], ["Nb", 0.1639, 0.0062, 0.9062], ["O", 0.0876, 0.0991, 0.6532], ["O", 0.0159, 0.5071, 0.9666], ["O", 0.0074, 0.3549, 0.8102], ["Nb", 0.0792, 0.8099, 0.8126], ["O", 0.6439, 0.8011, 0.5932], ["O", 0.8483, 0.9882, 0.9222], ["O", 0.0057, 0.9685, 0.7537], ["O", 0.3281, 0.1922, 0.7517], ["O", 0.5224, 0.4944, 0.967], ["O", 0.2212, 0.9439, 0.6816], ["Nb", 0.0169, 0.6634, 0.9405], ["O", 0.24, 0.9348, 0.8323], ["Ti", 0.1156, 0.1961, 0.6172], ["O", 0.4898, 0.8011, 0.7569], ["O", 0.6848, 0.8261, 0.9669], ["O", 0.6038, 0.0755, 0.6794], ["O", 0.3029, 0.1123, 0.8757]]}, "definitions": "The barrier for holes is the channel's valence edge less the insulator's, and that for electrons is the insulator's conduction edge less the channel's. By our own rule, the glass's valence edge passes over one filled level for every 20 anions, which in oxides usually puts it 0.2 to 0.7 eV under the highest, and with nitrogen can put it further. Its conduction edge passes over up to as many empty levels that are spread over fewer than ten atoms.", "run_times": ["r²SCAN and HSE06 on the channel's crystal (8 atoms): 8 s on 16 vCPUs (Intel Xeon).", "melt, quench and vibrations of the glass with PET-MAD, 6 runs (99 atoms): 2,162 to 2,311 s each on 4 vCPUs (AMD EPYC).", "r²SCAN relaxation of the glass in the DFT code, 6 runs (99 atoms): 244 to 879 s each on 16 vCPUs (Intel Xeon).", "levels of the glass in the DFT code, once with HSE06 and twice with dielectric-dependent PBE0, 6 runs (99 atoms): 373 to 665 s each on 16 vCPUs (Intel Xeon).", "melt and quench of the insulator on the channel with PET-MAD, 10 runs (279 atoms): 1,101 to 1,541 s each on 16 vCPUs (AMD EPYC).", "r²SCAN relaxation of the stack in the DFT code, 10 runs (375 atoms): 203 to 591 s each on 16 vCPUs (Intel Xeon)."]}